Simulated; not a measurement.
{"formula": "BaFeTeO6", "space_group": "C2", "property": "relaxed structure and formation energy", "method": {"name": "r²SCAN", "program": "dft", "known_error": "On oxides and halides in our tests, it missed measured formation enthalpies by 0.07 eV per atom and volumes by 1% on average. Its competing phases and elements may have used any of our builds. Put on one zero, their energies agreed within 0.13 meV per atom in nine of ten, but about one magnetic run in fifty ended in another state."}, "notes": ["A learned potential took the relaxation's first steps, and DFT finished it. No distortion of lower symmetry was looked for, except any that an order of spins or orbitals brings, so the crystal may be unstable against one.", "The values with spin–orbit coupling rest on a further run, with no atom moved and the spins started along c. All the others leave it out.", "The hull is built from a list of measured and predicted phases of these elements, in the same method. Most of those were relaxed by a learned potential and then loosely by DFT, which in a few left the potential's cell as it was.", "In our tests the cohesive energies of 22 transition metals missed by 0.4 eV per atom on average, and a compound carries its elements' errors in proportion.", "A label such as O1 counts that element's sites, in the structure's order.", "Its gap is called direct or indirect in the zone of the magnetic cell, which is twice as large as the crystal's primitive cell and folds its bands.", "r²SCAN can choose the wrong magnetic order, or give one to a crystal that really has none."], "caution": "Some of these results are doubtful; see the notes after them.", "structure": {"cell": {"a": 5.286, "b": 8.738, "c": 5.794, "beta": 91.95}, "sites": [["Ba", "2a", 0, 0, 0], ["Fe", "2b", 0, 0.6752, 0.5], ["Te", "2b", 0, 0.3368, 0.5], ["O", "4c", 0.1093, 0.5137, 0.6859], ["O", "4c", 0.1839, 0.2059, 0.7041], ["O", "4c", 0.1936, 0.8169, 0.6758]], "relaxed_in": "r²SCAN", "before_relaxation": {"source": "a calculated one from the Alexandria database", "space_group": "P312", "cell": {"a": 5.19, "c": 5.847}, "sites": [["Ba", "1a", 0, 0, 0], ["Fe", "1d", "1/3", "2/3", 0.5], ["Te", "1f", "2/3", "1/3", 0.5], ["O", "6l", 0.0033, 0.3924, 0.689]]}}, "values": {"formation_energy_eV_per_atom": -1.791, "energy_above_hull_meV_per_atom": 0, "cohesive_energy_eV_per_atom": 4.68, "band_gap_eV": 0.87, "gap_is_direct": false, "least_direct_gap_eV": 1.0, "density_g_per_cm3": 5.18, "volume_Å3_per_atom": 14.86, "magnetic_order": "antiferromagnetic", "kind_of_order_is_decided_in_this_method": true, "net_moment_μB_per_formula_unit": 0.0, "formation_energy_with_spin_orbit_eV_per_atom": -1.784, "band_gap_with_spin_orbit_eV": 0.86, "dimensions_of_bonding": 3, "is_polar": true, "nearest_neighbours_Å": {"Fe–O": 1.86, "Te–O": 1.89, "Ba–O": 2.69}, "neighbours": {"Ba": "6 O (2 at 2.69, 2 at 2.70 and 2 at 2.71 Å) [BaO₆ octahedron, angles 78 to 107°; 2 more O at 3.48 Å]", "Fe": "6 O (2 at 1.86, 2 at 1.88 and 2 at 2.10 Å) [FeO₆ octahedron, uneven bonds, angles 78 to 101°]", "Te": "6 O (2 at 1.89, 2 at 1.95 and 2 at 1.96 Å) [TeO₆ octahedron, angles 76 to 106°]", "O1": "1 Fe at 1.86 Å, 1 Te at 1.96 Å (Fe–O–Te 102°) and 1 Ba at 2.71 Å", "O2": "1 Te at 1.89 Å, 1 Fe at 2.10 Å (Te–O–Fe 97°) and 1 Ba at 2.69 Å", "O3": "1 Fe at 1.88 Å, 1 Te at 1.95 Å (Fe–O–Te 103°) and 1 Ba at 2.70 Å"}, "lowest_mixture_of_other_formulas": [{"formula": "BaTeO4", "space_group": "Pbcn", "share_of_atoms": 0.667, "formation_energy_eV_per_atom": -1.948, "structure_is_from": "the Materials Project"}, {"formula": "FeO2", "space_group": "P4_2/mnm", "share_of_atoms": 0.333, "formation_energy_eV_per_atom": -1.422, "structure_is_from": "our own calculations"}], "energy_above_that_mixture_meV_per_atom": -19}, "notes_on_the_results": {"notes": ["In r²SCAN+U the crystal comes out ferromagnetic instead.", "The crystal's relaxation began in space group P312 with 9 atoms in the primitive cell, and didn't keep that symmetry.", "Through its 6 O, Ba shares corners with 6 Fe and 6 Te. Through its 6 O, Fe shares edges with 3 Te, and corners with 6 Ba. Through its 6 O, Te shares edges with 3 Fe, and corners with 6 Ba.", "The formation energy is relative to bcc Ba, ferromagnetic bcc Fe, trigonal Te and O₂ molecules.", "No other structure of this formula was found to lie lower.", "The starting structure's symmetry leaves electrons in a partly filled degenerate level, so strains that split it were tried too, and led to this state.", "Without a U, the gap in r²SCAN of a compound with moments on an open d shell can be several times too narrow."]}, "run_times": {"relaxation_and_ground_state": ["The learned potential PET-OMat, first guess at the structure, which DFT may not use (9 atoms): 13 s on 4 vCPUs (AMD EPYC).", "r²SCAN single point, 20 runs: from 6 s (9 atoms, 150 k-points, spin-polarised, light settings) to 53 s (18 atoms, 96 k-points, spin-polarised, light settings) on 4 vCPUs, summing to 7.1 min.", "r²SCAN single point (36 atoms, 48 k-points, spin-polarised, light settings): 4 s on one H100 GPU.", "r²SCAN single point, 2 runs (spin-polarised): 29 s (9 atoms, 300 k-points) and 64 s (18 atoms, 150 k-points) on 16 vCPUs.", "r²SCAN relaxation (9 atoms, 7×7×7 k-mesh, spin-polarised, 6 steps): 28 s on 4 vCPUs (AMD EPYC 9R45).", "r²SCAN relaxation (9 atoms, 300 k-points, spin-polarised, 12 steps): 6 s on one H100 GPU.", "r²SCAN single point with band energies (18 atoms, 150 k-points, bands at 245 k-points, spin-polarised): 5 s on one H100 GPU.", "r²SCAN single point with band energies, 2 runs (18 atoms, spin-polarised): 65 s (48 k-points, bands at 14 k-points) and 73 s (150 k-points, bands at 74 k-points) on 4 vCPUs (AMD EPYC).", "r²SCAN single point with band energies (18 atoms, 150 k-points, bands at 15 k-points, spin-polarised): 22 s on 16 vCPUs (AMD EPYC).", "r²SCAN+SOC single point with band energies (18 atoms, 48 k-points, bands at 14 k-points): 4.9 min on 4 vCPUs (Intel Xeon 6975P-C).", "Together these used 90 vCPU-minutes and 15 s of an H100."]}}